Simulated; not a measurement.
{"layers_of": "PF3", "formula": "PF3", "series": "Only the coverage changes.", "face": "RhAl(110)", "about": "Part of a network of reactions for the thermal atomic layer deposition of RhAl on itself. The slab was cut from the crystal at rev-vdW-DF2's lattice (a = 2.990 Å), and is 6.4 Å thick, with its lowest 50% of atoms held and Al and Rh outermost. In rev-vdW-DF2 it had the lowest surface energy of 8 endings of 5 low-index faces that aren't polar, each in its smallest cell, at chemical potentials midway between those of the film's equilibria with its two neighbouring solids. In rev-vdW-DF2's tests of this slab with Cl, CO and an adatom, a finer k-mesh than the energies' moved an energy of adsorption by up to 0.04 eV (2.3%), a wider cell (where the site was the same) by 0.009 eV (0.5%), and more held layers by 0.06 eV (3.7%), where the percentages are of those energies' mean size.", "method": "Plane-wave PAW DFT in our DFT code. rev-vdW-DF2 made the structures and vibrations, from starts that learned potentials proposed, and r²SCAN+rVV10, optB88-vdW and RPBE are single points on those structures. optB88-vdW is close kin to rev-vdW-DF2, so their agreement shows little. RPBE has no dispersion, so it binds large fragments too weakly, to the slab and to each other. A star marks what is adsorbed. Energies are electronic, with no zero-point energy unless they say so. PET-MAD ran with D3 dispersion. The slab is Al32Rh32, with its lowest 32 atoms held, in a cell of 1.01 nm² by 22.5 Å, with a dipole correction. Its k-mesh is 2×2 shifted for structures and 3×3 for energies, which are extrapolated from a Gaussian smearing of 0.2 eV. Each energy had a search for lower electronic states. rev-vdW-DF2's also tested for a magnet, and the other methods have spin only where it found one. Each layer is the lowest that was found with every copy whole and touching the slab, and with no atom of the slab over about 1.8 Å from its site. It has to repeat with the cell, so an order that doesn't fit is missed. Copies may not come within bonding distance, of about 1.25 single bonds, except by metal, Si or B atoms, or as bare P. Nothing here tests a layer against breaking up, or against a compound of the film.", "known_errors": ["Against 9 binding energies of H, O and small molecules on Ru, Rh and Ir, derived from measurements, the mean absolute error was 0.33 eV (29% of the mean size) in rev-vdW-DF2, 0.49 (43%) in r²SCAN+rVV10, 0.33 (29%) in optB88-vdW and 0.29 (25%) in RPBE. In rev-vdW-DF2, all of them were too strong. RPBE's error is mostly that of NH₃ and two alkanes, which it binds too weakly or not at all. In rev-vdW-DF2, 7 differences between them of over 0.2 eV (0.61 on average) were 25% off, and 100% had the right sign. So rev-vdW-DF2 missed our pass mark (0.2 eV and 25%, with differences under 50% off and 85% right in sign). Trends between faces are barely tested. No measured case had a halogen, a precursor or a large ligand, or was on Mo or a compound.", "Against the 7 densest layers seen in vacuum on Ru and Rh, the mean absolute error was 0.10 of a layer (17% of the mean size) in rev-vdW-DF2, 0.14 (23%) in r²SCAN+rVV10, 0.10 (17%) in optB88-vdW and 0.08 (14%) in RPBE. Ours end where one more molecule binds by under 30 kT, partly at assumed temperatures, and Cl's and Br's were 56% and 31% too dense in rev-vdW-DF2, though slow sticking may limit the measured ones. Against 2 measured falls of binding with coverage on Ru, the mean absolute error was 0.18 eV (41% of the mean size) in rev-vdW-DF2, 0.15 (34%) in r²SCAN+rVV10, 0.18 (40%) in optB88-vdW and 0.07 (16%) in RPBE. So rev-vdW-DF2 met our pass mark (20% in the layers, and 0.2 eV and 50% in the falls). No measured case was of a large ligand, or on Mo or a compound.", "For 42 random fragments and faces, a search twice as long from another seed differed by 0.010 eV a copy on average over 216 counts (4% of their mean change with coverage), and 0.24 at worst, where no atom of the slab had moved by over 0.8 Å. Where one had, it was 0.037 eV a copy on average over 69 counts (11% of their mean change with coverage), and 0.23 at worst.", "In 54 random cases with no spin in the narrower cells, VASP's r²SCAN+rVV10 gave the changes in a copy's mean energy with coverage within 0.011 eV of this program's on average (2.4% of their mean size), and 0.05 eV at worst."], "search": "At each count the learned potential PET-MAD began 48 to 96 relaxations, of ordered and random arrangements and of changes to the lowest. Another learned potential also ranked the lowest, with short anneals. DFT relaxed up to 4 of each count, and a lower one may exist.", "reaction": "PF3(g) → PF3*", "how_to_read": "A further copy's energy is the mean for those added since the row before. Structures have z from the clean slab's highest atom. Only the last listed copy vibrates, with everything else still, and it needn't be a typical one.", "clean_face_in_rev-vdW-DF2": {"sides_Å": [[10.36, 0.0], [-3.45, 9.76]], "repeats_of_its_smallest_cell": 8, "work_function_eV": 5.05, "highest_atoms_Å": "Al 6.90 6.10 -2.19; Al 1.73 6.10 -2.19; Al 5.18 3.66 -2.19; Al 8.63 1.22 -2.19; Al 0.00 3.66 -2.19; Al 3.45 1.22 -2.19; Al 3.45 8.54 -2.19; Al -1.73 8.54 -2.19; Rh 4.32 6.10 -2.25; Rh -0.86 6.10 -2.25; Rh 2.59 3.66 -2.25; Rh 6.04 1.22 -2.25; Rh 7.77 3.66 -2.25; Rh 0.86 1.22 -2.25; Rh 0.86 8.54 -2.25; Rh 6.04 8.54 -2.25; Al 5.18 7.32 0.00; Al 0.00 7.32 0.00; Al 3.45 4.88 0.00; Al 6.91 2.44 0.00; Al -1.72 4.88 0.00; Al 1.73 2.44 0.00; Al 5.18 0.00 0.00; Al 0.00 0.00 0.00; Rh 6.04 4.88 -0.18; Rh 0.87 4.88 -0.19; Rh 4.32 2.44 -0.19; Rh 7.77 0.00 -0.19; Rh -0.86 2.44 -0.18; Rh 2.59 0.00 -0.19; Rh 2.59 7.32 -0.19; Rh -2.59 7.32 -0.19"}, "layers": [{"copies": 1, "per_nm²": 1.0, "each_further_copy_eV": {"rev-vdW-DF2": -1.74, "r²SCAN+rVV10": -2.14, "optB88-vdW": -1.7, "RPBE": -1.19, "range": "0.95 eV, 56% of their mean size (0.44 eV without RPBE)", "signs": "agree"}, "in_rev-vdW-DF2": {"copies_by_their_bonds": {"P to 1 Rh": 1}, "bonds_to_the_slab_Å": {"P–Rh": "2.18"}, "mean_bader_charge_e": -0.03, "work_function_eV": 5.18, "largest_move_of_a_slab_atom_Å": 0.21, "the_last_copy's_wavenumbers_cm-1": "18 40 45 188 191 201 348 349 490 805 806 813", "structure_Å": "F 10.89 2.33 2.98; P 9.52 2.47 2.20; F 8.98 3.74 2.98; F 8.71 1.39 3.02"}}, {"copies": 2, "per_nm²": 2.0, "each_further_copy_eV": {"rev-vdW-DF2": -1.73, "r²SCAN+rVV10": -2.13, "optB88-vdW": -1.71, "RPBE": -1.13, "range": "1.00 eV, 60% of their mean size (0.42 eV without RPBE)", "signs": "agree"}, "mean_of_all_copies_eV": {"rev-vdW-DF2": -1.74, "r²SCAN+rVV10": -2.14, "optB88-vdW": -1.71, "RPBE": -1.16}, "in_rev-vdW-DF2": {"copies_by_their_bonds": {"P to 1 Rh": 2}, "bonds_to_the_slab_Å": {"P–Rh": "2.18"}, "to_the_nearest_other_copy_Å": "3.30", "mean_bader_charge_e": -0.02, "work_function_eV": 5.25, "largest_move_of_a_slab_atom_Å": 0.21, "structure_Å": "F 1.23 7.48 3.00; P 2.58 7.27 2.20; F 3.45 8.30 3.03; F 3.05 5.96 2.96; F 2.94 2.57 2.99; P 4.30 2.38 2.20; F 5.15 3.42 3.04; F 4.78 1.07 2.96"}}, {"copies": 3, "per_nm²": 3.0, "each_further_copy_eV": {"rev-vdW-DF2": -1.81, "r²SCAN+rVV10": -2.23, "optB88-vdW": -1.79, "RPBE": -1.19, "range": "1.04 eV, 59% of their mean size (0.44 eV without RPBE)", "signs": "agree"}, "mean_of_all_copies_eV": {"rev-vdW-DF2": -1.76, "r²SCAN+rVV10": -2.17, "optB88-vdW": -1.74, "RPBE": -1.17}, "in_rev-vdW-DF2": {"copies_by_their_bonds": {"P to 1 Rh": 3}, "bonds_to_the_slab_Å": {"P–Rh": "2.18"}, "to_the_nearest_other_copy_Å": "3.22", "mean_bader_charge_e": -0.01, "work_function_eV": 5.28, "largest_move_of_a_slab_atom_Å": 0.22, "the_last_copy's_wavenumbers_cm-1": "26 41 48 188 192 201 347 349 489 803 811 816", "structure_Å": "F 6.35 7.35 2.97; P 7.73 7.27 2.21; F 8.49 8.36 3.05; F 8.30 6.00 2.97; F 1.17 7.28 2.96; P 2.55 7.30 2.20; F 3.21 8.48 3.02; F 3.23 6.11 2.99; F 8.13 2.67 2.99; P 9.47 2.40 2.20; F 10.39 3.40 3.02; F 9.89 1.08 2.97"}}, {"copies": 4, "per_nm²": 4.0, "each_further_copy_eV": {"rev-vdW-DF2": -1.8, "r²SCAN+rVV10": -2.22, "optB88-vdW": -1.8, "RPBE": -1.12, "range": "1.10 eV, 63% of their mean size (0.42 eV without RPBE)", "signs": "agree"}, "mean_of_all_copies_eV": {"rev-vdW-DF2": -1.77, "r²SCAN+rVV10": -2.18, "optB88-vdW": -1.75, "RPBE": -1.16}, "in_rev-vdW-DF2": {"copies_by_their_bonds": {"P to 1 Rh": 4}, "bonds_to_the_slab_Å": {"P–Rh": "2.18"}, "to_the_nearest_other_copy_Å": "3.17 to 3.18", "mean_bader_charge_e": 0.0, "work_function_eV": 5.25, "largest_move_of_a_slab_atom_Å": 0.22, "the_last_copy's_wavenumbers_cm-1": "32 42 54 189 192 201 346 351 489 802 806 821", "structure_Å": "F 6.34 7.37 2.97; P 7.73 7.27 2.21; F 8.50 8.36 3.05; F 8.29 6.00 2.97; F 2.90 2.49 2.97; P 4.28 2.39 2.21; F 5.05 3.49 3.04; F 4.84 1.12 2.97; F 1.16 7.37 2.97; P 2.55 7.27 2.21; F 3.32 8.36 3.05; F 3.11 6.00 2.97; F 8.08 2.49 2.97; P 9.46 2.39 2.21; F 10.23 3.49 3.04; F 10.03 1.13 2.97"}}, {"copies": 5, "per_nm²": 4.9, "each_further_copy_eV": {"rev-vdW-DF2": -0.45, "r²SCAN+rVV10": -1.06, "optB88-vdW": -0.47, "RPBE": 0.91, "range": "1.97 eV, 273% of their mean size (0.61 eV without RPBE)", "signs": "differ, but only by RPBE's"}, "mean_of_all_copies_eV": {"rev-vdW-DF2": -1.51, "r²SCAN+rVV10": -1.96, "optB88-vdW": -1.49, "RPBE": -0.75}, "in_rev-vdW-DF2": {"copies_by_their_bonds": {"P to 1 Rh": 5}, "bonds_to_the_slab_Å": {"P–Rh": "2.18 to 2.21"}, "to_the_nearest_other_copy_Å": "2.51 to 2.80", "mean_bader_charge_e": -0.02, "work_function_eV": 5.24, "largest_move_of_a_slab_atom_Å": 0.25, "the_last_copy's_wavenumbers_cm-1": "90 110 166 185 190 194 351 392 498 789 809 826", "structure_Å": "F 2.83 9.20 2.91; P 4.21 9.41 2.17; F 4.91 8.13 2.80; F 4.81 10.48 3.16; F 0.61 3.84 3.11; P 0.88 5.09 2.20; F 2.15 5.63 2.95; F -0.17 6.06 2.88; F 5.55 5.28 3.29; P 6.65 5.33 2.16; F 7.29 6.70 2.61; F 7.75 4.43 2.86; F -0.87 8.77 3.23; P -1.56 9.67 2.15; F -1.67 11.02 2.97; F -3.06 9.25 2.49; F 3.71 3.31 3.16; P 4.54 2.35 2.22; F 4.29 1.02 3.03; F 5.96 2.59 2.87"}}, {"copies": 6, "per_nm²": 5.9, "each_further_copy_eV": {"rev-vdW-DF2": 0.34, "r²SCAN+rVV10": -0.29, "optB88-vdW": 0.33, "RPBE": 1.94, "range": "2.23 eV, 308% of their mean size (0.63 eV without RPBE)", "signs": "differ"}, "mean_of_all_copies_eV": {"rev-vdW-DF2": -1.2, "r²SCAN+rVV10": -1.68, "optB88-vdW": -1.19, "RPBE": -0.3}, "in_rev-vdW-DF2": {"copies_by_their_bonds": {"P to 1 Rh": 5, "P to 1 Al and 1 Rh": 1}, "bonds_to_the_slab_Å": {"P–Al": "2.99", "P–Rh": "2.19 to 2.21"}, "to_the_nearest_other_copy_Å": "2.33 to 2.47", "mean_bader_charge_e": -0.05, "work_function_eV": 5.18, "largest_move_of_a_slab_atom_Å": 0.27, "the_last_copy_is_bonded": "P to 1 Rh", "structure_Å": "F -0.16 1.79 3.34; P -1.25 2.04 2.23; F -2.12 0.80 2.67; F -1.98 3.17 3.06; F 6.12 4.84 3.43; P 6.56 5.57 2.10; F 8.09 5.69 2.51; F 6.10 7.00 2.59; F 3.69 7.51 3.20; P 2.61 7.91 2.13; F 2.63 9.46 2.48; F 1.32 7.60 3.00; F -1.24 7.98 2.87; P -1.58 9.30 2.08; F -1.46 10.24 3.34; F -3.20 9.20 2.22; F 1.64 3.16 2.61; P 1.21 4.63 2.16; F 2.42 5.32 2.92; F 0.14 4.88 3.28; F 4.09 3.46 3.18; P 4.61 2.36 2.19; F 4.21 1.14 3.10; F 6.12 2.37 2.67"}}, {"copies": 7, "per_nm²": 6.9, "each_further_copy_eV": {"rev-vdW-DF2": 2.55, "r²SCAN+rVV10": 1.98, "optB88-vdW": 2.53, "RPBE": 4.51, "range": "2.53 eV, 87% of their mean size (0.57 eV without RPBE)", "signs": "agree"}, "mean_of_all_copies_eV": {"rev-vdW-DF2": -0.66, "r²SCAN+rVV10": -1.16, "optB88-vdW": -0.66, "RPBE": 0.39}, "in_rev-vdW-DF2": {"copies_by_their_bonds": {"P to 1 Rh": 5, "F to 1 Al; P to 1 Al and 1 Rh": 1, "P to 1 Al and 1 Rh": 1}, "bonds_to_the_slab_Å": {"F–Al": "2.41", "P–Al": "2.93 to 2.97", "P–Rh": "2.21 to 2.25"}, "to_the_nearest_other_copy_Å": "2.26 to 2.38", "mean_bader_charge_e": -0.07, "work_function_eV": 5.19, "largest_move_of_a_slab_atom_Å": 0.36, "the_last_copy_is_bonded": "P to 1 Rh", "the_last_copy's_wavenumbers_cm-1": "150 172 176 192 211 219 403 419 526 812 833 880", "structure_Å": "F -2.55 7.11 3.47; P -2.04 6.79 2.01; F -2.06 5.20 2.23; F -0.50 6.94 2.39; F 10.43 2.12 3.39; P 9.22 2.08 2.39; F 8.33 3.02 3.29; F 8.66 0.72 2.92; F 1.40 8.33 2.89; P 2.73 8.12 2.10; F 3.57 7.71 3.37; F 3.19 9.64 2.16; F 5.60 7.02 2.33; P 5.51 5.44 2.03; F 3.99 5.33 2.46; F 6.09 5.00 3.43; F 4.32 3.12 3.45; P 4.73 2.25 2.19; F 4.59 0.90 3.00; F 6.30 2.40 2.44; F 2.60 -0.67 3.47; P 2.13 0.06 2.15; F 2.22 1.48 2.82; F 0.57 -0.21 2.46; F -0.04 4.59 3.32; P 1.11 4.83 2.27; F 2.06 3.73 2.84; F 1.75 5.99 3.14"}}, {"copies": 8, "per_nm²": 7.9, "each_further_copy_eV": {"rev-vdW-DF2": 5.37, "r²SCAN+rVV10": 5.71, "optB88-vdW": 5.02, "RPBE": 7.21, "range": "2.19 eV, 38% of their mean size (0.69 eV without RPBE)", "signs": "agree"}, "mean_of_all_copies_eV": {"rev-vdW-DF2": 0.09, "r²SCAN+rVV10": -0.3, "optB88-vdW": 0.05, "RPBE": 1.24}, "in_rev-vdW-DF2": {"copies_by_their_bonds": {"P to 1 Rh": 4, "F to 1 Al; P to 1 Al": 3, "F to 1 Al (×2); P to 2 Al and 1 Rh": 1}, "bonds_to_the_slab_Å": {"F–Al": "1.96 to 2.13", "P–Al": "2.69 to 2.95", "P–Rh": "2.21 to 2.32"}, "to_the_nearest_other_copy_Å": "2.29 to 2.35", "mean_bader_charge_e": -0.19, "work_function_eV": 5.09, "largest_move_of_a_slab_atom_Å": 0.33, "the_last_copy_is_bonded": "P to 1 Rh", "the_last_copy's_wavenumbers_cm-1": "163 171 187 201 208 242 404 420 528 723 785 805", "structure_Å": "F 8.81 0.87 3.16; P 7.76 -0.07 2.40; F 6.53 0.53 3.19; F 7.97 -1.19 3.51; F 9.01 7.62 3.38; P 7.81 7.30 2.37; F 6.91 8.45 3.08; F 7.27 6.18 3.34; F 5.75 4.74 2.31; P 4.41 5.59 2.35; F 5.17 6.99 1.92; F 4.46 5.90 3.90; F 2.27 -0.11 2.31; P 0.92 0.73 2.31; F 1.73 2.11 1.86; F 0.95 1.06 3.85; F 5.48 2.71 3.50; P 4.32 2.42 2.46; F 3.39 3.58 3.10; F 3.70 1.33 3.42; F 2.66 7.67 2.38; P 1.09 7.95 2.54; F 1.26 9.47 1.93; F 1.14 8.38 4.06; F 8.25 4.63 1.72; P 8.77 3.02 1.91; F 7.17 2.59 1.91; F 8.73 3.25 3.49; F -0.36 5.54 3.09; P 0.88 4.87 2.35; F 1.91 5.63 3.33; F 0.85 3.62 3.33"}}], "denser_layers": "The search stopped once further copies bound over 3.5 eV more weakly than a lone one on PET-MAD. Beyond 6 in the cell further copies are unbound against PF3(g) in every method, so those rows are forced packings. A real layer may saturate well before that.", "whether_the_methods_agree_on_further_copies": {"margin_eV": 0.05, "on_each_member's_sign": {"agree": 6, "disagree": 2}, "on_each_pair's_order": {"agree": 23, "disagree": 1, "too_close_to_tell": 4}}, "run_times": ["a search for a fragment's layers with the learned potential PET-MAD (96 atoms): 1,509 s on 16 vCPUs (AMD EPYC).", "anneals by molecular dynamics, and relaxations with a learned potential, and not DFT, 8 runs (68 to 96 atoms): 88 to 126 s each on one shared H100.", "relaxations with a learned potential, and not DFT, 8 runs (68 to 96 atoms): 1 to 5 s each on one shared H100.", "rev-vdW-DF2 relaxation of a slab in our DFT code, 30 runs (64 to 96 atoms): 21 to 170 s each on 16 vCPUs (AMD EPYC).", "rev-vdW-DF2 single point on a slab in our DFT code, with a search for lower electronic states, 10 runs (64 to 96 atoms): 12 to 388 s each on 16 vCPUs (AMD EPYC).", "r²SCAN+rVV10 single point on a slab in our DFT code, with a search for lower electronic states, 9 runs (64 to 96 atoms): 55 to 211 s each on 16 vCPUs (AMD EPYC).", "optB88-vdW single point on a slab in our DFT code, with a search for lower electronic states, 9 runs (64 to 96 atoms): 19 to 52 s each on 16 vCPUs (AMD EPYC).", "RPBE single point on a slab in our DFT code, with a search for lower electronic states, 9 runs (64 to 96 atoms): 16 to 104 s each on 16 vCPUs (AMD EPYC, Intel Xeon).", "rev-vdW-DF2 force constants of an adsorbate by finite differences in our DFT code, 8 runs (68 to 96 atoms): 255 to 571 s each on 16 vCPUs (AMD EPYC)."]}